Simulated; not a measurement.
{"formula": "LiPuBi", "space_group": "P6_3/mmc", "property": "magnetic ground state among collinear orders", "method": {"name": "r²SCAN", "program": "dft", "known_error": "On compounds of Ce, Yb and the actinides in our tests, it told rightly whether a magnet has a net moment or is an antiferromagnet in 29 of 41, and gave moments to 30 of 43 that have no magnetic order."}, "notes": ["The moments are spins alone, and a site's is that within a sphere whose radius is about 0.4 of its atom's shortest bond.", "The values with spin–orbit coupling rest on a further run, with no atom moved and the spins started along c. All the others leave it out. A small change in an actinide's spin doesn't show that the coupling matters little.", "The polarisation is averaged over about 0.1 eV.", "A partly filled 5f shell has several states in r²SCAN, and a calculation can end in one that is up to 0.1 eV per atom above the lowest, with another gap and another ranking of the magnetic orders. In our tests, r²SCAN's volumes for metals with moments on plutonium ran from 6% too small to 10% too large.", "The moments on plutonium are the spins alone, without the orbital moment, which opposes the spin and is usually as large or larger. The real moments on plutonium, and their order, may be quite different, and in many such metals they vanish. With five 5f electrons plutonium's real moment is about 1 μB at most, and with six it is zero, so a larger spin here doesn't mean a larger real moment.", "The fillings of the 5f orbitals in these states weren't compared, so some of the difference between them may not be a coupling of the spins.", "r²SCAN can give a metal moments that are too large, or that the real one lacks, and can choose the wrong order."], "caution": "Some of these results are doubtful; see the notes after them.", "values": {"magnetic_order": "ferromagnetic", "kind_of_order_is_decided_in_this_method": true, "net_moment_μB_per_formula_unit": 6.0, "magnetisation_T": 0.92, "site_moments_μB": {"Li": 0.05, "Pu": 5.53, "Bi": -0.11}, "spin_polarisation_at_fermi_level_percent": 100, "whole_band_gap_of_the_insulating_spin_eV": 0.28, "with_spin_orbit": {"sizes_of_spin_moments_μB": {"Pu": 5.34}, "net_spin_moment_μB_per_formula_unit": 5.87}, "without_it_on_the_same_k_points": {"sizes_of_spin_moments_μB": {"Pu": 5.53}, "net_spin_moment_μB_per_formula_unit": 6.0}, "list_of_orders": [{"order": "parallel spins", "energy_meV_per_magnetic_atom": 0}, {"order": "spins opposed in none of the Pu–Pu pairs at 3.55 Å and 1/3 at 4.96 Å", "energy_meV_per_magnetic_atom": 23}, {"order": "spins opposed in none of the Pu–Pu pairs at 3.55 Å and 2/3 at 4.96 Å", "energy_meV_per_magnetic_atom": 78}, {"order": "spins opposed in half of the Pu–Pu pairs at 3.55 Å and none at 4.96 Å", "energy_meV_per_magnetic_atom": 120}, {"order": "spins opposed in all of the Pu–Pu pairs at 3.55 Å and 2/3 at 4.96 Å", "energy_meV_per_magnetic_atom": 232}]}, "structure": {"cell": {"a": 4.96, "c": 7.108}, "sites": [["Li", "2c", "1/3", "2/3", 0.25], ["Pu", "2a", 0, 0, 0], ["Bi", "2d", "1/3", "2/3", 0.75]], "relaxed_in": "r²SCAN", "starting_structure": "a calculated one from the Open Quantum Materials Database"}, "ground_state": {"method": "r²SCAN", "program": "dft", "energy_above_hull_meV_per_atom": 0}, "notes_on_the_results": {"notes": ["By their coarse meshes of k-points, the list's energies can be several meV off.", "This is the lowest state found from seven collinear starts. The list's distances and energies, per Pu, are from rougher runs with fewer k-points, on the structure relaxed from parallel spins. With the two compared states relaxed and with the full k-points, the best other state lies 22 meV per Pu higher. The best other state turns over less often than the simplest orders do, as with two layers up and two down, or unevenly, as with one spin in four. Against parallel spins, the lowest of the simplest lies at +73 meV per Pu with the full k-points. The list leaves out further states, from +146 up.", "It is a half-metal, with its gap in the minority spin. DFT can miss strong correlation in the 5f bands of plutonium, so the real states at the Fermi level may be quite different.", "Spin–orbit coupling takes the ground state's density of states at the Fermi level from 1.01 to 0.67 per eV per atom. So large a change may come from a sharp peak, and is then unreliable."]}}